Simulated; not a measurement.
{"material": "monolayer PbI₂ on VSe₂", "family": "contacts to monolayer semiconductors", "design": {"channel": "PbI2", "contact": "VSe2", "face": null}, "system": "monolayer PbI₂ on VSe₂", "channel": "PbI₂", "contact": "VSe₂", "contact_structure": "1T", "contact_face": "(0001)", "method": "One unstrained sheet on a slab of the contact, relaxed in r²SCAN+rVV10 by our DFT code, with 0.1 eV of Gaussian smearing, from a structure that the learned potential PET-MAD had chosen and relaxed. The Fermi level and the electrostatic potential are from r²SCAN+rVV10 single points in our DFT code. The work of separation is from r²SCAN+rVV10 single points on the whole and its two parts, in our DFT code. The free sheet's HSE06 band edges, from our DFT code, with spin–orbit shifts from HSE06 runs with and without the coupling in our DFT code, are placed by the electrostatic potential at the sheet's innermost atoms. The values are the cells' weighted mean. The check against measurements used spin–orbit shifts from r²SCAN+rVV10 in VASP, and wasn't repeated with the shifts that are used here.", "check_against_measurements": {"summary": "Against published spectra of 18 monolayers on clean conductors (such as those of Bruix et al.), hole barriers were 0.20 eV off (root mean square, and 0.64 at worst), and the change from one channel to another 0.13 eV off, while three monolayer transistors' electron barriers (Xing et al. and Liu et al.) were 0.16 to 0.63 eV under the calculated ones. The change from one contact to another is much less sure: in those spectra it was 0.23 eV off, no better than predicting no change (0.20), and in devices, mostly of thicker flakes that were calculated as one sheet, it was 0.34 eV off against 0.42, a gain that rests on one laboratory's series, with only 5 of 14 large calculated changes measured at half their size or more. One more measured contact gave no result, as its relaxation didn't settle. A later comparison, with one spectrum each of MoSSe, WSSe, PtTe₂, phosphorene, arsenene and PbI₂ (such as that of Sakano et al.), was worse: their hole barriers were 0.38 eV off (0.73 for phosphorene), and a change of channel 0.41 eV, against 0.73 for predicting none. Beyond those, only the dichalcogenides of Mo and W, PtSe₂, InSe and GaSe were compared. The other properties, the metallic compounds and most of the other contacts weren't.", "properties": {"electron barrier": {"bar": "missed, with an error of 0.23 eV in a change of contact in spectra, against 0.20 for predicting no change, though it met the bar in devices and, over all the spectra, for a change of channel", "least_change_taken_as_resolved": "0.45 eV"}, "hole barrier": {"bar": "missed, with an error of 0.23 eV in a change of contact in spectra, against 0.20 for predicting no change, though it met the bar in devices and, over all the spectra, for a change of channel", "least_change_taken_as_resolved": "0.45 eV"}}, "failed": {"a barrier's change between two contacts, against spectra": "an error in a change of 0.23 eV, against a bar of 0.40 and 0.20 for predicting no change, though it beat that against devices"}}, "limits": "This is an ideal, clean and static contact to an undoped sheet, unlike a metal that is evaporated straight onto one. The free sheet's edges are moved rigidly, which leaves out the contact's screening of the gap and the mixing of their states. Barriers read from transistors can be far lower. Only pure Fe, Co and Ni have spin, and no charge density wave is looked for, though a contact's free top layer can relax into one. The sheet can shift one thin slab's work function by up to about 0.3 eV.", "definitions": "The electron barrier is the sheet's conduction edge less the Fermi level, and the hole barrier the Fermi level less its valence edge. The spacing is between the two facing planes of atoms. The work of separation parts the two without letting either relax.", "free_sheet": {"structure": "1T", "lattice_A": [4.556, 4.556], "ionisation_energy_eV": 6.732, "electron_affinity_eV": 4.278}, "values": {"electron_barrier_eV": 0.847, "hole_barrier_eV": 1.607, "work_function_of_slab_underside_eV": 5.235, "vacuum_level_change_on_adding_sheet_eV": -0.116, "rigid_work_of_separation_J_per_m2": 0.204, "spacing_between_outer_planes_A": 3.582}, "cells": [{"contact_thickness": "2 layers", "contact_strains": [0.0032, 0.0032], "area_A2": 125.82, "weight": 1, "values": {"electron_barrier_eV": 0.847, "hole_barrier_eV": 1.607, "work_function_of_slab_underside_eV": 5.235, "vacuum_level_change_on_adding_sheet_eV": -0.116, "rigid_work_of_separation_J_per_m2": 0.204, "spacing_between_outer_planes_A": 3.582}, "largest_force_eV_per_A": 0.009, "structure_from_learned_potential": {"cell_A": [[-2.278, 11.836, 0.0], [-9.111, -7.891, 0.0], [0.0, 0.0, 30.715]], "symbols": ["I", "Pb", "I", "I", "Pb", "I", "I", "Pb", "I", "I", "Pb", "I", "I", "Pb", "I", "I", "Pb", "I", "I", "Pb", "I", "Se", "Se", "Se", "Se", "Se", "Se", "Se", "Se", "Se", "Se", "Se", "Se", "Se", "V", "V", "V", "V", "V", "V", "V", "V", "V", "V", "V", "V", "V", "Se", "Se", "Se", "Se", "Se", "Se", "Se", "Se", "Se", "Se", "Se", "Se", "Se", "Se", "Se", "Se", "Se", "Se", "Se", "Se", "Se", "Se", "Se", "Se", "Se", "Se", "V", "V", "V", "V", "V", "V", "V", "V", "V", "V", "V", "V", "V", "Se", "Se", "Se", "Se", "Se", "Se", "Se", "Se", "Se", "Se", "Se", "Se", "Se"], "positions_A": [[-13.716, 1.999, 23.703], [-13.736, 4.62, 21.805], [-11.452, 3.274, 19.932], [-16.009, 5.936, 23.691], [-16.01, 8.577, 21.817], [-13.756, 7.258, 19.922], [-11.448, 5.934, 23.676], [-11.458, 8.576, 21.806], [-9.162, 7.284, 19.931], [-13.729, 9.871, 23.715], [-13.73, 12.5, 21.816], [-11.45, 11.204, 19.903], [-6.909, 5.945, 23.7], [-6.886, 8.574, 21.813], [-4.611, 7.252, 19.902], [-9.175, 9.881, 23.689], [-9.172, 12.513, 21.799], [-6.904, 11.193, 19.903], [-11.447, 13.835, 23.687], [-11.445, 16.458, 21.798], [-9.146, 15.137, 19.909], [0.003, 0.019, 16.288], [-1.389, 3.033, 16.305], [-3.313, 0.317, 16.342], [-5.258, -2.435, 16.352], [-7.195, -5.167, 16.288], [-2.801, 6.067, 16.366], [-4.733, 3.349, 16.355], [-6.666, 0.612, 16.37], [-8.588, -2.141, 16.34], [-4.199, 9.12, 16.357], [-6.148, 6.374, 16.352], [-8.083, 3.657, 16.32], [-9.997, 0.922, 16.347], [-1.584, 1.114, 14.749], [-2.985, 4.149, 14.791], [-4.912, 1.417, 14.809], [-6.832, -1.313, 14.806], [-8.761, -4.043, 14.747], [-4.381, 7.183, 14.82], [-6.309, 4.448, 14.791], [-8.236, 1.714, 14.795], [-10.163, -1.012, 14.803], [-3.507, -1.617, 14.802], [-5.429, -4.348, 14.775], [-9.637, 4.752, 14.73], [-2.455, 9.912, 14.776], [-1.761, -0.816, 13.232], [-3.171, 2.234, 13.239], [-5.083, -0.501, 13.262], [-7.0, -3.222, 13.232], [-8.941, -5.962, 13.198], [-4.556, 5.271, 13.256], [-6.482, 2.528, 13.254], [-8.409, -0.203, 13.257], [-1.237, 4.971, 13.237], [-5.946, 8.3, 13.255], [-7.869, 5.569, 13.221], [-9.81, 2.818, 13.222], [-2.633, 7.985, 13.255], [0.0, 0.0, 10.098], [-1.402, 3.035, 10.098], [-3.329, 0.304, 10.098], [-5.257, -2.428, 10.098], [-7.184, -5.159, 10.098], [-2.804, 6.07, 10.098], [-4.731, 3.338, 10.098], [-6.658, 0.607, 10.098], [-8.586, -2.124, 10.098], [-4.205, 9.105, 10.098], [-6.133, 6.373, 10.098], [-8.06, 3.642, 10.098], [-9.988, 0.91, 10.098], [-1.577, 1.113, 8.553], [-2.979, 4.148, 8.553], [-4.906, 1.416, 8.553], [-6.834, -1.315, 8.553], [-8.761, -4.046, 8.553], [-4.38, 7.183, 8.553], [-6.308, 4.451, 8.553], [-8.235, 1.72, 8.553], [-10.163, -1.012, 8.553], [-3.504, -1.619, 8.553], [-5.432, -4.35, 8.553], [-9.637, 4.755, 8.553], [-2.453, 9.914, 8.553], [-1.752, -0.809, 7.0], [-3.154, 2.226, 7.0], [-5.081, -0.506, 7.0], [-7.009, -3.237, 7.0], [-8.936, -5.969, 7.0], [-4.556, 5.26, 7.0], [-6.483, 2.529, 7.0], [-8.411, -0.202, 7.0], [-1.226, 4.957, 7.0], [-5.958, 8.295, 7.0], [-7.885, 5.564, 7.0], [-9.812, 2.833, 7.0], [-2.628, 7.992, 7.0]]}, "structure_after_dft": {"cell_A": [[-2.278, 11.836, 0.0], [-9.111, -7.891, 0.0], [0.0, 0.0, 30.715]], "symbols": ["I", "Pb", "I", "I", "Pb", "I", "I", "Pb", "I", "I", "Pb", "I", "I", "Pb", "I", "I", "Pb", "I", "I", "Pb", "I", "Se", "Se", "Se", "Se", "Se", "Se", "Se", "Se", "Se", "Se", "Se", "Se", "Se", "V", "V", "V", "V", "V", "V", "V", "V", "V", "V", "V", "V", "V", "Se", "Se", "Se", "Se", "Se", "Se", "Se", "Se", "Se", "Se", "Se", "Se", "Se", "Se", "Se", "Se", "Se", "Se", "Se", "Se", "Se", "Se", "Se", "Se", "Se", "Se", "V", "V", "V", "V", "V", "V", "V", "V", "V", "V", "V", "V", "V", "Se", "Se", "Se", "Se", "Se", "Se", "Se", "Se", "Se", "Se", "Se", "Se", "Se"], "positions_A": [[-13.724, 2.008, 23.685], [-13.739, 4.616, 21.775], [-11.453, 3.265, 19.918], [-16.009, 5.92, 23.669], [-16.008, 8.573, 21.808], [-13.763, 7.268, 19.909], [-11.449, 5.928, 23.648], [-11.458, 8.578, 21.786], [-9.159, 7.285, 19.916], [-13.72, 9.868, 23.702], [-13.729, 12.501, 21.81], [-11.465, 11.205, 19.892], [-6.918, 5.944, 23.681], [-6.887, 8.575, 21.794], [-4.607, 7.25, 19.906], [-9.179, 9.889, 23.666], [-9.171, 12.511, 21.765], [-6.904, 11.186, 19.878], [-11.433, 13.84, 23.666], [-11.441, 16.456, 21.774], [-9.138, 15.146, 19.893], [0.004, 0.016, 16.273], [-1.387, 3.03, 16.291], [-3.313, 0.314, 16.323], [-5.258, -2.437, 16.334], [-7.193, -5.17, 16.273], [-2.8, 6.067, 16.347], [-4.73, 3.344, 16.34], [-6.663, 0.61, 16.348], [-8.585, -2.14, 16.323], [-4.2, 9.116, 16.338], [-6.145, 6.372, 16.334], [-8.08, 3.653, 16.303], [-9.994, 0.922, 16.33], [-1.586, 1.115, 14.732], [-2.985, 4.153, 14.773], [-4.913, 1.417, 14.785], [-6.833, -1.308, 14.782], [-8.761, -4.035, 14.732], [-4.379, 7.184, 14.793], [-6.303, 4.45, 14.772], [-8.232, 1.715, 14.772], [-10.165, -1.007, 14.782], [-3.508, -1.618, 14.78], [-5.425, -4.345, 14.757], [-9.632, 4.753, 14.714], [-2.455, 9.91, 14.758], [-1.763, -0.819, 13.216], [-3.172, 2.234, 13.222], [-5.084, -0.502, 13.24], [-6.999, -3.221, 13.217], [-8.942, -5.963, 13.189], [-4.556, 5.268, 13.235], [-6.481, 2.526, 13.234], [-8.411, -0.204, 13.237], [-1.238, 4.972, 13.221], [-5.947, 8.299, 13.233], [-7.867, 5.568, 13.208], [-9.81, 2.815, 13.208], [-2.633, 7.984, 13.234], [0.0, 0.0, 10.124], [-1.402, 3.035, 10.124], [-3.329, 0.304, 10.124], [-5.257, -2.428, 10.124], [-7.184, -5.159, 10.124], [-2.804, 6.07, 10.124], [-4.731, 3.338, 10.124], [-6.658, 0.607, 10.124], [-8.586, -2.124, 10.124], [-4.205, 9.105, 10.124], [-6.133, 6.373, 10.124], [-8.06, 3.642, 10.124], [-9.988, 0.91, 10.124], [-1.577, 1.113, 8.584], [-2.979, 4.148, 8.584], [-4.906, 1.416, 8.584], [-6.834, -1.315, 8.584], [-8.761, -4.046, 8.584], [-4.38, 7.183, 8.584], [-6.308, 4.451, 8.584], [-8.235, 1.72, 8.584], [-10.163, -1.012, 8.584], [-3.504, -1.619, 8.584], [-5.432, -4.35, 8.584], [-9.637, 4.755, 8.584], [-2.453, 9.914, 8.584], [-1.752, -0.809, 7.027], [-3.154, 2.226, 7.027], [-5.081, -0.506, 7.027], [-7.009, -3.237, 7.027], [-8.936, -5.969, 7.027], [-4.556, 5.26, 7.027], [-6.483, 2.529, 7.027], [-8.411, -0.202, 7.027], [-1.226, 4.957, 7.027], [-5.958, 8.295, 7.027], [-7.885, 5.564, 7.027], [-9.812, 2.833, 7.027], [-2.628, 7.992, 7.027]]}}], "run_times": ["starting structure from the learned potential PET-MAD (99 atoms): 29 s on 16 vCPUs (AMD EPYC).", "r²SCAN+rVV10 relaxation in our DFT code (99 atoms): 404 s on 60 vCPUs (Intel Xeon).", "r²SCAN+rVV10 single point in our DFT code (99 atoms): 245 s on 60 vCPUs (Intel Xeon).", "r²SCAN+rVV10 single points on the whole and its two parts in our DFT code (99 atoms): 116 s on 60 vCPUs (Intel Xeon).", "HSE06 run on the free sheet of PbI₂ for its spin–orbit shifts, without the coupling, started from r²SCAN, in our DFT code (3 atoms): 760 s on 16 vCPUs (Intel Xeon).", "HSE06 run on the free sheet of PbI₂ for its spin–orbit shifts, with the coupling, started from r²SCAN, in our DFT code (3 atoms): 3,174 s on 16 vCPUs (Intel Xeon)."]}